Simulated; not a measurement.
{"formula": "K2LaInBr6", "space_group": "P2_1/c", "property": "electric field gradients and quadrupole couplings", "method": {"name": "r²SCAN+rVV10", "program": "dft", "known_error": "In our tests on 74 crystals, 83 quadrupole couplings of various elements lay typically 10% from the measured ones, and within 25% four times in five, though small ones can be far off."}, "notes": ["The gradients are for atoms at rest. Vzz is the tensor's principal value of largest size. A coupling is the size of eQVzz/h, for the isotope's tabulated quadrupole moment Q (Stone, IAEA, INDC(NDS)-0833, 2021). A site's number counts its element's sites in the structure's order.", "Spin–orbit coupling is left out, which can move the gradients at and beside In. In our tests it moved some heavy elements' by next to nothing, and Bi's in Bi₂Se₃ by over half.", "The remaining notes are on the crystal's structure and ground state.", "The gap of a halide in r²SCAN+rVV10 is typically 25 to 35% too narrow, by our tests."], "caution": "Some of these results are doubtful; see the notes after them.", "structure": {"cell": {"a": 7.638, "b": 8.539, "c": 12.956, "beta": 121.35}, "sites": [["K", "4e", 0.3034, 0.0984, 0.7591], ["La", "2a", 0, 0, 0], ["In", "2d", 0.5, 0, 0.5], ["Br", "4e", 0.0846, 0.0664, 0.2439], ["Br", "4e", 0.2361, 0.7062, 0.0812], ["Br", "4e", 0.3756, 0.1696, 0.0601]], "relaxed_in": "r²SCAN+rVV10", "starting_structure": "a calculated one from the Alexandria database"}, "values": {"sites": {"K": {"Vzz_1e21_V_per_m2": 0.93, "asymmetry": 0.91, "isotope": "39K", "quadrupole_coupling_size_MHz": 1.36, "highest_NQR_line_MHz": 0.766}, "La": {"Vzz_1e21_V_per_m2": -1.48, "asymmetry": 0.7, "isotope": "139La", "quadrupole_coupling_size_MHz": 7.36, "highest_NQR_line_MHz": 1.5}, "In": {"Vzz_1e21_V_per_m2": 1.47, "asymmetry": 0.79, "isotope": "115In", "quadrupole_coupling_size_MHz": 27.4, "highest_NQR_line_MHz": 4.33}, "Br1": {"Vzz_1e21_V_per_m2": 5.21, "asymmetry": 0.85, "Vzz_axis": "at 27° to its shortest bond (to La)", "isotope": "79Br", "quadrupole_coupling_size_MHz": 38.9, "highest_NQR_line_MHz": 21.6}, "Br2": {"Vzz_1e21_V_per_m2": 7.71, "asymmetry": 0.34, "Vzz_axis": "towards a neighbouring La", "isotope": "79Br", "quadrupole_coupling_size_MHz": 57.5, "highest_NQR_line_MHz": 29.3}, "Br3": {"Vzz_1e21_V_per_m2": 6.25, "asymmetry": 0.3, "Vzz_axis": "at 25° to its shortest bond (to La)", "isotope": "79Br", "quadrupole_coupling_size_MHz": 46.7, "highest_NQR_line_MHz": 23.7}}}, "ground_state": {"method": "r²SCAN+rVV10", "program": "dft", "energy_above_hull_meV_per_atom": 67, "magnetic_order": "none"}, "notes_on_the_results": {"notes": ["By Löwdin's projections, Br1's p orbital along the axis of Vzz holds 1.76 electrons, and the two across it 1.87 each on average; Br2's p orbital along the axis of Vzz holds 1.75 electrons, and the two across it 1.88 each on average; Br3's p orbital along the axis of Vzz holds 1.75 electrons, and the two across it 1.88 each on average. These counts move charge from anions to cations, so they compare only between sites with like neighbours, and to about 0.03 electron. In our tests an imbalance of under 0.2 electron followed the gradient poorly.", "Where the asymmetry is near 1, Vzz's sign and axis say little."]}, "run_times": {"this_property": ["r²SCAN+rVV10 single point with electric field gradients (20 atoms, 60 k-points): 23 s on 16 vCPUs (Intel Xeon).", "r²SCAN+rVV10 single point (20 atoms, 60 k-points): 31 s on 16 vCPUs (Intel Xeon).", "Together these used 14 vCPU-minutes."]}}